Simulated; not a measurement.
{"formula": "Cr2AlSi3", "space_group": "P4mm", "property": "optical response and colour of a metal", "method": {"name": "r²SCAN", "program": "dft", "known_error": "In our tests on 21 metals, its reflectance near 633 nm missed the measured one by 4 percentage points in the median, but by 19 to 28 in copper, TiN and AuAl₂, and in an earlier test by 38 in VN."}, "notes": ["The spectrum is that of independent particles, without local fields or spin–orbit coupling. The free electrons' damping isn't calculated, but taken as 0.1 eV. The transitions between bands are smeared by 0.1 eV, and their lifetimes, which would smooth peaks and dips, are left out.", "A reflectance is a flat surface's at normal incidence, and the colour is that of its mirror reflection in daylight. They and ε are means over polarisations. The film is free-standing and has that mean ε, and the sunlight is AM1.5G. The sphere is far smaller than the wavelength, and a value for a range is a mean over photon energy.", "These are the figures of the magnetic order that is given, and can change much with that order. The plasma energy and colour can be far off if the moments are false.", "The lowest plasmon is taken as the first energy at which ε₁ rises through zero with an ε₂ under 2, or under 5 if that zero is sharp. The strongest peak of energy loss can lie far higher. Over 8 eV ε₁ often grazes zero, so the plasmon can be many eV wide, and another zero could have counted. Its energy hasn't been tested against measurement.", "The remaining notes are on the crystal's structure and ground state.", "r²SCAN puts the magnetic metals Cr, Fe and Co too low in energy beside many of their compounds, so one that has been made can seem unstable, most of all where that element is among its competing phases.", "r²SCAN can give a metal moments that are too large, or that the real one lacks, and can choose the wrong order."], "caution": "The crystal's structure or ground state is in some doubt; see the notes after the results.", "structure": {"cell": {"a": 3.059, "c": 7.769}, "sites": [["Cr", "1a", 0, 0, 0], ["Cr", "1b", 0.5, 0.5, 0.4775], ["Al", "1a", 0, 0, 0.6554], ["Si", "1a", 0, 0, 0.3295], ["Si", "1b", 0.5, 0.5, 0.1573], ["Si", "1b", 0.5, 0.5, 0.8388]], "relaxed_in": "r²SCAN", "starting_structure": "a guess, made by putting other elements into another crystal's structure, and relaxing or resizing it with learned potentials"}, "values": {"unscreened_plasma_energy_of_free_electrons_eV": 2.72, "least_unscreened_plasma_energy_over_polarisations_eV": 2.1, "polarisation_of_plasmon_and_onset": "across c", "lowest_plasmon_eV": 21.14, "interband_onset_eV": null, "reflectance_percent": {"450 nm": 46, "550 nm": 46, "633 nm": 44, "650 nm": 43}, "permittivity_at_633_nm": {"ε1": 20, "ε2": 10}, "interband_ε2": {"0.5 eV": 19, "0.75 eV": 13, "1 eV": 8.9, "1.25 eV": 8.8, "1.5 eV": 8.5, "2 eV": 11, "3 eV": 17, "5 eV": 28}, "colour_CIELAB": {"L*": 73, "a*": -1, "b*": -1, "C*": 1}, "sunlight_absorbed_by_an_opaque_piece_percent": 56, "daylight_through_a_10_nm_film_percent": 25, "width_of_hyperbolic_range_eV": 0.0, "absorption_of_a_small_sphere_in_water_um2_per_um3": {"400 to 700 nm": 5.1, "700 to 1350 nm": 3.0}, "mean_interband_ε2_from_800_to_2500_nm": 11}, "ground_state": {"method": "r²SCAN", "program": "dft", "energy_above_hull_meV_per_atom": 43, "magnetic_order": "ferromagnetic", "kind_of_order_is_decided_in_this_method": false}, "notes_on_the_results": {"notes": ["The free electrons' plasma energy is 2.72 eV (3.0 across c and 2.1 along c). The plasmon is given for light polarised across c, where the crystal conducts best. That polarisation's ε₁ first rises through zero at 0.84 eV, but with an ε₂ of 11 that is too damped to count as a plasmon. The lowest zero that is sharp, or has little loss, is the plasmon at 21.14 eV.", "Up to 8 eV, the mean ε₂ of the transitions between bands has a local peak of 30 at 4.8 eV. For light polarised across c, the ε₂ of the transitions between bands is already over 1 at 0.3 eV, the lowest energy that is looked at, so no onset is given. A clear window, in which it stays under 1 just above the plasmon, is looked for only where the plasmon lies under 5 eV.", "At 633 nm, depending on the polarisation, it reflects 42% across c and 46% along c, a contrast of 4 points.", "Between 0.5 and 5 eV, a small sphere of it in water absorbs with its most prominent peak at 0.86 eV, where its cross-section for each volume is 5.4 μm² per μm³ and ε is 1.1 + 10i for the polarisation that absorbs most. By 5 eV that cross-section has risen further, to 17. The sphere's plasmon needs ε₁ near −3.5 and a small ε₂.", "From 4.89 eV to 5.55 eV, ε₁ is negative for one polarisation and positive for another, and that is the widest of several such stretches. But to count as hyperbolic it has to be larger in size than ε₂ in both, and no such range is 0.05 eV wide. Within that stretch it comes nearest at 5.25 eV, where ε is −9.3 + 24i across c and 9.6 + 25i along c.", "The remaining notes are on the crystal's structure and ground state.", "The magnetic order is undecided, since the lowest states are too close to rank with confidence."]}, "run_times": {"this_property": ["r²SCAN single point with independent-particle optics (6 atoms, 1,152 k-points, 56 bands, k·p interpolation between the k-points, spin-polarised): 1.7 min on 4 vCPUs (AMD EPYC)."]}}